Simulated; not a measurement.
{"step": "COH* → CO* + H*", "face": "NiSi₂(111)", "about": "Part of a network of reactions for the thermal atomic layer deposition of NiSi2 on itself. The slab was cut from the crystal at rev-vdW-DF2's lattice (a = 5.437 Å), and is 10.9 Å thick, with its lowest 50% of atoms held and Si outermost. In rev-vdW-DF2 it had the lowest surface energy of 18 endings of 9 low-index faces that aren't polar, each in its smallest cell, at chemical potentials midway between those of the film's equilibria with its two neighbouring solids. In rev-vdW-DF2's tests of this slab with Cl, CO and an adatom, a finer k-mesh than the energies' moved an energy of adsorption by up to 0.02 eV (2.5%), a wider cell (where the site was the same) by 0.009 eV (1.1%), and more held layers by 0.01 eV (1.2%), where the percentages are of those energies' mean size.", "method": "Plane-wave PAW DFT in our DFT code. rev-vdW-DF2 made the structures and vibrations, from starts that learned potentials proposed, and r²SCAN+rVV10, optB88-vdW and RPBE are single points on those structures. optB88-vdW is close kin to rev-vdW-DF2, so their agreement shows little, and RPBE has no dispersion, so it binds large fragments too weakly. A star marks what is adsorbed. Each fragment is alone in its cell on a clean face, where a film that grows is crowded and rough. Energies are electronic, with no zero-point energy unless they say so. The slab is Ni36Si72, with its lowest 54 atoms held, in a cell of 1.15 nm² by 27.5 Å, with a dipole correction. Its k-mesh is 2×2 shifted for structures and 3×3 shifted for energies, which are extrapolated from a Gaussian smearing of 0.2 eV. Each energy had a search for lower electronic states. rev-vdW-DF2's also tested for a magnet, and the other methods have spin only where it found one. Wavenumbers are with the slab held still, so by the reduced mass the stretch of a bond to one of its atoms is too low, by up to about half where that atom is much the lighter. Reactants and products are each at their lowest found, and apart, from runs that aren't among those timed here. Atoms count as bonded within 1.22 times the sum of their covalent radii plus 0.1 Å, and hollows of different stacking aren't told apart.", "search": "The learned potential PET-MAD began 18 scans and 40 guesses with the bonds half made, and refined the lowest, which it also tried at 24 other places. Another learned potential climbed from 32 copies of the lowest tops. DFT tried 3 of the lowest paths, and a lower one may exist. Moves between sites and conformers are taken to be faster than the step. One calculator jumped between all these structures, which is the likely cause of any warning on its trajectory's energy.", "known_errors": ["Against 15 barriers of small molecules on Ru, Rh, Ir and NiAl, derived from measurements (three are those of functionals that match molecular beams, one of them RPBE), the mean absolute error was 0.41 eV (46% of the mean size) in rev-vdW-DF2, 0.50 (55%) in r²SCAN+rVV10, 0.35 (39%) in optB88-vdW and 0.16 (18%) in RPBE. On average rev-vdW-DF2 put the 7 from the gas 0.56 eV (77%) too low, the 5 splittings on the surface 0.29 eV (31%) too low and the 3 recombinations 0.28 eV (22%) too high. In rev-vdW-DF2, 29 differences between them of over 0.2 eV (0.87 on average) were 58% off, and 86% had the right sign. So rev-vdW-DF2 missed our pass mark (0.2 eV and 25%, with differences under 50% off and 85% right in sign). RPBE met it. Trends between faces are barely tested. No measured case had a halogen, a precursor or a large ligand, or was on Mo or a silicide.", "A random 162 steps were searched again on PET-MAD alone, about three times as hard and from another seed. In rev-vdW-DF2 its top was over 0.1 eV lower (about 14% of a typical barrier) in 24, and that much higher in 11. Only 10 of the lower ones were converged saddles that lead to the products, and those were at most 0.5 eV lower.", "As a test of the program alone, VASP made r²SCAN+rVV10 single points on the same structures for 1099 steps of smaller fragments without spin. Its barriers differed from our DFT code's by a mean 0.004 eV (0.6% of their mean size), and by at most 0.03."], "outcome": "The top is a saddle that was converged on DFT's forces, with a negative curvature along its mode. DFT relaxations from its two sides gave the structures before and after it. Those could stop at 0.05 eV/Å, so either may be a shelf and no true minimum.", "top_above_the_reactants_eV": {"rev-vdW-DF2": 0.53, "r²SCAN+rVV10": 0.57, "optB88-vdW": 0.54, "RPBE": 0.57, "range": "0.04 eV, 7% of their mean size (0.04 eV without RPBE)"}, "reaction_energy_eV": {"rev-vdW-DF2": -0.66, "r²SCAN+rVV10": -0.86, "optB88-vdW": -0.71, "RPBE": -0.81, "range": "0.20 eV, 26% of their mean size (0.20 eV without RPBE)", "signs": "agree"}, "rates": {"about": "By transition-state theory, at kT/h over the highest in free energy of the top and the two sides, with no tunnelling, diffusion or count of equivalent paths. Where two fragments meet, a constant is per site, and is to be multiplied by both coverages. The adsorbate's atoms vibrate harmonically on a rigid slab, with imaginary modes and those under 50 cm⁻¹ raised to that, which understates the entropy of what is loosely bound.", "°C": [200, 300, 400], "forward": {"rev-vdW-DF2_zero_point_change_to_the_top_eV": -0.18, "rev-vdW-DF2_prefactor_over_the_top_at_300_°C_per_s": "4.8e+12", "log10_rate_constant_per_s": {"rev-vdW-DF2": [8.9, 9.6, 10.1], "r²SCAN+rVV10": [8.5, 9.2, 9.8], "optB88-vdW": [8.8, 9.5, 10.0], "RPBE": [8.5, 9.3, 9.8], "range": [0.4, 0.4, 0.3], "range_without_RPBE": [0.4, 0.4, 0.3]}}, "backward": {"rev-vdW-DF2_zero_point_change_to_the_top_eV": -0.07, "rev-vdW-DF2_prefactor_over_the_top_at_300_°C_per_s": "4.1e+11", "log10_rate_constant_per_s": {"rev-vdW-DF2": [-0.3, 1.8, 3.2], "r²SCAN+rVV10": [-2.9, -0.4, 1.4], "optB88-vdW": [-1.0, 1.2, 2.8], "RPBE": [-2.4, 0.1, 1.8], "range": [2.6, 2.2, 1.8], "range_without_RPBE": [2.6, 2.2, 1.8]}}}, "in_rev-vdW-DF2": {"apart": {"COH*": "C to 1 Ni and 2 Si", "CO*": "C to 1 Si", "H*": "H to 1 Si"}, "along_the_path": {"before": {"eV_against_the_top_on_the_structures_mesh": -0.42, "parting_O2–H3_Å": 0.98, "bonded": "C to 1 Ni and 2 Si"}, "top": {"eV_against_the_top_on_the_structures_mesh": 0.0, "parting_O2–H3_Å": 1.28, "bonded": "C to 1 Ni and 2 Si; H to 1 Si"}, "after": {"eV_against_the_top_on_the_structures_mesh": -1.12, "parting_O2–H3_Å": 4.44, "bonded": "H to 1 Si"}}, "at_the_top": {"bonds_to_the_slab_Å": {"C1–Si(s)": [2.0, 2.0], "C1–Ni(s)": [2.25], "H3–Si(s)": [1.75]}, "own_bonds_Å": {"C1–O2": 1.29}, "bader_charge_e": -1.26, "bader_charges_e": {"C1": -0.37, "O2": -1.03, "H3": 0.14}, "work_function_eV": {"clean": 4.74, "with_it": 5.12}, "d_band_centre_of_the_bonded_atoms_when_clean_eV": -2.67, "largest_move_of_a_slab_atom_Å": 0.32, "wavenumbers_cm-1": "1464i 182 234 322 473 485 681 1242 1309", "structure_Å": "C1 0.00 0.00 1.15; O2 0.77 -0.45 2.08; H3 1.79 -1.03 1.56; Ni(s) 0.62 -0.36 -0.98; Si(s) -1.28 -1.18 0.17; Si(s) 0.38 1.70 0.17; Si(s) 2.52 -1.46 0.04"}}, "run_times": ["a search for a fragment's poses with the learned potential PET-MAD (111 atoms): 274 s on 16 vCPUs (AMD EPYC).", "a search for a step's saddles with the learned potential PET-MAD (111 atoms): 764 s on 16 vCPUs (AMD EPYC).", "rev-vdW-DF2 search for a saddle and its ends in our DFT code, with the learned potential PET-MAD choosing the steps, 2 runs (111 atoms): 450 to 505 s each on 16 vCPUs (AMD EPYC).", "rev-vdW-DF2 relaxation of a slab in our DFT code (108 atoms): 33 s on 16 vCPUs (AMD EPYC).", "rev-vdW-DF2 single point on a slab in our DFT code, with a search for lower electronic states, 3 runs (108 to 111 atoms): 26 to 305 s each on 16 vCPUs (AMD EPYC).", "r²SCAN+rVV10 single point on a slab in our DFT code, with a search for lower electronic states, 2 runs (108 to 111 atoms): 128 to 137 s each on 16 vCPUs (AMD EPYC).", "optB88-vdW single point on a slab in our DFT code, with a search for lower electronic states, 2 runs (108 to 111 atoms): 47 to 68 s each on 16 vCPUs (AMD EPYC).", "RPBE single point on a slab in our DFT code, with a search for lower electronic states, 2 runs (108 to 111 atoms): 41 to 45 s each on 16 vCPUs (AMD EPYC).", "searches for saddles and their ends with a learned potential, and not DFT (111 atoms): 14 s on one shared H100.", "rev-vdW-DF2 force constants of an adsorbate by finite differences in our DFT code (111 atoms): 398 s on 16 vCPUs (Intel Xeon)."]}